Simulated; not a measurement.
{"formula": "Tl2PuI4Br2", "space_group": "C2/m", "property": "refractive index and optical absorption", "method": {"name": "r²SCAN+rVV10 by independent particles, moved to HSE06's gap, without excitons, local fields, phonons or spin–orbit coupling", "program": "dft", "known_error": "We have no test on magnets, and in our tests on 54 other crystals with direct gaps over 1.2 eV, it missed the refractive index measured below the gap by 3% on average."}, "notes": ["Spin–orbit coupling, which is left out, splits a partly filled f shell, and may change the gap and this spectrum markedly.", "The onsets share the error of HSE06's gap. We have no test on such magnets, and in our tests on four magnetic dioxides of actinides HSE06 missed the measured gap by 0.3 eV on average.", "Coordinates of k are in the reciprocal axes of the conventional cell.", "The remaining notes are on the crystal's structure and ground state.", "A partly filled 5f shell has several states in r²SCAN, and a calculation can end in one that is up to 0.1 eV per atom above the lowest, with another gap and another ranking of the magnetic orders.", "r²SCAN puts the filled 5f levels of plutonium too high and the empty ones too low, so the real gap may be much wider than r²SCAN's, as it was by 1.5 to 2 eV in our tests of three dioxides.", "r²SCAN+rVV10 can choose the wrong magnetic order, or give one to a crystal that really has none."], "caution": "The crystal's structure or ground state is in some doubt; see the notes after the results.", "structure": {"cell": {"a": 13.261, "b": 8.219, "c": 8.061, "beta": 127.19}, "sites": [["Tl", "4i", 0.2436, 0, 0.7394], ["Pu", "2a", 0, 0, 0], ["I", "8j", 0.0474, 0.258, 0.3008], ["Br", "4i", 0.2504, 0, 0.1654]], "relaxed_in": "r²SCAN+rVV10", "starting_structure": "a calculated one from the Alexandria database"}, "values": {"refractive_index_at_long_wavelengths": 2.29, "electronic_permittivity": 5.24, "refractive_index_at_589_nm": 2.38, "refractive_index_at_589_nm_by_polarisation": {"at 13° from a": 2.28, "along b": 2.31, "at 25° from c": 2.56}, "birefringence_at_long_wavelengths": 0.056, "birefringence_at_589_nm": 0.284, "abbe_number": null, "onset_of_direct_absorption_at_1_per_μm_eV": 1.7, "onset_above_band_gap_eV": 0.32, "onset_of_direct_absorption_at_10_per_μm_eV": 2.17, "direct_absorption_at_589_nm_per_μm": 9.5, "efficiency_of_an_ideal_solar_cell_0.5_μm_thick_by_direct_absorption_percent": 23.3}, "ground_state": {"method": "r²SCAN+rVV10", "program": "dft", "energy_above_hull_meV_per_atom": 47, "magnetic_order": "ferromagnetic", "kind_of_order_is_decided_in_this_method": false}, "notes_on_the_results": {"notes": ["Every transition is moved up by 0.80 eV, which makes the least direct gap 1.50 eV, as in HSE06. The band gap in HSE06 is 1.38 eV, and without phonons nothing is absorbed between the two.", "The transition across r²SCAN+rVV10's least direct gap, at a point near k = (1.17, 0, −0.2), is forbidden or nearly so: its Kane energy 2|p|²/m is under 0.01 eV. The first transition at that point whose mean Kane energy is 1 eV or more lies 2.40 eV higher.", "The polarisations' onsets lie close together: their spread, from where one reaches 1 per μm to where all do, is 0.07 eV.", "Up to 8 eV, the mean ε₂, smoothed by 0.1 eV, has peaks of 2.2 at 2.1 eV, 1.7 at 3.5 eV and 7.4 at 6.1 eV.", "Light of 589 nm lies above the direct gap, so the index there is the real part of a complex one, which we haven't tested and which can change fast with the wavelength. The mean index doesn't rise from 656 nm to 486, where it is 2.59 and 2.16, so it has no Abbe number.", "Sunlight (AM1.5G) offers 33.6 mA/cm² above the band gap of 1.38 eV, of which a film 500 nm thick on a mirror, with no reflection at its front, absorbs 23.5 by direct transitions. With only the radiative loss of a perfect absorber with that gap, a film's efficiency would be 23.3%. That is as uncertain as the absorption near the edge.", "The shift exceeds the gap that it corrects, so the strength of the absorption near the edge is uncertain. Where that absorption is strong, the index is uncertain too, even at long wavelengths. In a magnet one shift for all transitions is crude, and those within an ion's own shell, which colour many such crystals, are missing. With Tl and Pu, spin–orbit coupling could lower the edge by anything from almost nothing to about 1.2 eV, and no value from this spectrum is corrected for that. If p, d or f levels of Tl, Pu and I form a band edge, spin–orbit coupling mixes them, which can brighten a weak or forbidden transition, though not one that parity forbids. r²SCAN+rVV10 misplaces the f levels of Pu, so the transitions from or to them are unreliable.", "The remaining notes are on the crystal's structure and ground state.", "The ground state's moments on plutonium are the spins alone, without the orbital moments that spin–orbit coupling brings. The real moments on plutonium, and their order, may be quite different, or they may vanish.", "The magnetic order is undecided, since the lowest states are too close to rank with confidence. The spins lie 7.8 Å or more apart and hardly couple, so they would be paramagnetic at all but the lowest temperatures.", "The gap depends on the order: in r²SCAN+rVV10 and on the same k-points, another state, with opposed spins and no net moment, has a gap that is 0.05 eV wider."]}, "run_times": {"this_property": ["HSE06 single point with band energies, 2 runs (9 atoms, 3×3×3 k-mesh, bands at 10 k-points, spin-polarised): 11 to 22 min each on 16 vCPUs (Intel Xeon).", "PBEsol+U single point, 3 runs (9 atoms, 2×2×2 k-mesh, spin-polarised): 35 s to 3.2 min each on 4 vCPUs (Intel Xeon), summing to 5.3 min.", "PBEsol+U search for the lowest filling of the orbitals (9 atoms, 2×2×2 k-mesh, spin-polarised, light settings): 6.0 min on 4 vCPUs (Intel Xeon).", "r²SCAN+rVV10 single point with independent-particle optics, 2 runs (9 atoms, 128 k-points, spin-polarised): 2.3 min (1 k-point for the optics, 29 empty bands) and 11 min (71 empty bands, k·p interpolation between the k-points) on 16 vCPUs (Intel Xeon).", "Together these used 13 vCPU-hours."]}}